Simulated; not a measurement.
{"material": "amorphous SiO₂/largely crystalline HfO₂ with an oxide layer of 75% Sr and 25% Al", "family": "dipole layers between amorphous silica and largely crystalline hafnia", "design": {"dopant": "Al", "codopant": "Sr", "share": 75}, "added_cations_1e14_per_cm2": {"Al": 1.81, "Sr": 5.44}, "method": "Learned potentials made this structure. NEP89 quenched the two films, and PET-MAD relaxed them, and then, with every mass set to 25 u, melted the middle of the stack at 5000 K, held it at 3200 K for 4.5 ps, cooled it to 1400 K in 9 ps and then to 100 K, and relaxed it. r²SCAN at 500 eV (PAW, Γ point, dipole correction) then relaxed it for up to 12 steps, towards 0.12 eV/Å. Atoms tagged 0 stayed where the potentials put them, and those tagged 2 moved as one body. The undoped stacks' and crystalline oxides' values were calculated beforehand in the DFT code, with the same PAW files. A threshold shift is the vacuum step of a blank, which is the same stack with a layer of HfO₂, less this stack's.", "check_against_measurements": "This method missed its check: for six elements, differences between mean shifts were 0.32 V off, where 0.25 was allowed and predicting no change gives 0.44. That supports a large change's direction, and not its size. The other quantities are unchecked. Measured with Al alone, in other stacks: +40 mV for each 10¹⁴/cm² (Suarez-Segovia et al., IEEE Electron Device Letters), and +0.12 V for 0.56 nm of its oxide (Zheng et al., IEEE Transactions on Electron Devices, 2022). Measured with Sr alone, in other stacks: the most negative of five caps of unknown dose (Kirsch et al., Applied Physics Letters, 2008), whose shifts were 0.25 to 0.6 V in size (Sivasubramani et al., VLSI Symposium 2007).", "limits": "There is no silicon channel, gate metal or fixed charge, and the layer was put at the interface by hand. The potentials have no explicit long-range electrostatics. PET-MAD's energies favour large dipoles more than r²SCAN's do, so it probably exaggerates differences between layers. The slab's free faces can set its gap. The melt's height is fixed by an assumed volume for each oxide, which the added thickness mostly repeats.", "note": "This is one small glass. Its step scatters from glass to glass by 0.6 to 1.2 V, depending on the layer, so only the mean of many is a prediction. A state's shares are as the DFT code divides it among the atoms, and another division would give other shares.", "zero_of_the_shifts": "The blank only adds HfO₂ to HfO₂, which should shift nothing, yet its vacuum step lies 0.26 ± 0.05 V from that of the stack with no layer, for an unknown cause. So the zero of these shifts is unsure by about that much, and those from the blank were mostly more negative than the measured ones.", "threshold_shift_of_all_cells_V": {"mean": -0.864, "standard_error": 0.083, "cells": 128, "mean_from_the_stack_with_no_layer": -0.599}, "r2SCAN": {"vacuum_step_hafnia_less_silica_eV": -0.699, "slab_gap_eV": 3.664, "highest_filled_state_shares": {"Si": 0.0, "O": 0.91, "Hf": 0.0, "Al": 0.0, "Sr": 0.09}, "lowest_empty_state_shares": {"Si": 0.12, "O": 0.63, "Hf": 0.05, "Al": 0.0, "Sr": 0.2}, "threshold_shift_V": -0.694, "largest_force_left_eV_per_angstrom": 0.292, "dopants": {"Al": {"effective_coordination_number": 3.98, "oxygen_bond_angstrom": 1.773, "share_of_its_oxygens_on_Si": 0.14, "share_of_its_oxygens_on_Hf": 0.71}, "Sr": {"effective_coordination_number": 4.4, "oxygen_bond_angstrom": 2.486, "share_of_its_oxygens_on_Si": 0.54, "share_of_its_oxygens_on_Hf": 0.46}}, "Si_O_Si_bridges": 44, "oxygens_on_one_Si": 9, "O_O_bonds": 0}, "structure_from_the_learned_potentials": {"cell_angstrom": [10.5, 10.5, 29.0], "elements": "Si O O O O O O O O O Si Si O Si O O O O O Si O O Si Si Si O O Si O O O O O Si Si Si Si O O O Si O Si O O Si O Si O O O O O O O Si Si O O Si O Si Si O O Si O O O O O Si Hf Hf O Hf Hf O O O Hf O Hf O O O O O O O O O O O Hf Hf O O O O O O O O O O O Hf O O O Hf O Hf Hf O Hf O O Hf O Hf Hf O O Hf O O Hf O O Hf Hf O Hf O O O Hf O Hf O O Hf Al O O O O O O Sr O Sr Sr Sr O Sr O Sr Al", "tags": "01001000000011111010000110011010001111010101011010101011001001100001111011121212221222222221112211222112122112121211121212221112211121211112122111111111111111111", "positions_angstrom": [[1.001, 0.464, 6.292], [0.406, 9.003, 9.972], [0.733, 9.462, 5.665], [10.414, 1.648, 5.95], [2.328, 8.476, 11.429], [9.079, 9.995, 8.629], [3.467, 5.588, 7.504], [7.79, 6.24, 5.304], [2.524, 7.428, 5.679], [0.857, 7.606, 7.617], [3.625, 1.691, 6.756], [9.263, 5.832, 5.887], [6.34, 0.262, 12.408], [3.194, 9.861, 11.41], [8.028, 2.333, 10.157], [4.608, 2.243, 13.132], [6.947, 2.869, 12.341], [1.061, 4.887, 7.854], [0.234, 9.892, 12.415], [0.24, 6.236, 8.247], [2.949, 3.075, 7.242], [9.174, 3.035, 7.984], [0.988, 7.881, 6.014], [8.436, 2.763, 11.666], [1.562, 7.824, 16.57], [4.939, 6.402, 5.356], [7.831, 2.153, 5.926], [0.56, 0.917, 11.87], [7.996, 6.588, 11.38], [4.55, 7.909, 7.436], [5.109, 1.716, 10.523], [6.599, 3.22, 7.984], [0.977, 0.293, 7.898], [2.572, 4.368, 8.116], [5.725, 1.761, 12.118], [0.05, 10.379, 9.177], [8.988, 5.509, 10.642], [7.547, 9.012, 10.465], [10.41, 6.859, 5.294], [5.957, 8.051, 12.269], [3.802, 6.824, 6.471], [0.951, 1.802, 13.217], [9.294, 2.764, 6.36], [7.962, 4.871, 9.551], [5.089, 1.95, 6.088], [6.86, 7.661, 10.989], [2.854, 4.29, 9.68], [7.906, 3.385, 8.961], [2.245, 0.651, 11.358], [3.947, 0.714, 7.989], [3.993, 9.759, 12.812], [9.305, 6.053, 7.511], [0.116, 1.088, 10.268], [6.349, 5.993, 7.466], [10.3, 6.101, 9.836], [5.569, 9.468, 13.033], [7.565, 9.588, 8.96], [6.233, 4.165, 5.529], [0.059, 7.275, 12.207], [6.339, 5.727, 5.859], [6.504, 0.295, 8.734], [4.964, 0.574, 9.304], [0.648, 8.551, 11.527], [2.498, 0.951, 5.844], [7.126, 8.416, 7.941], [6.422, 2.822, 6.397], [9.533, 4.225, 5.634], [9.243, 4.223, 11.66], [5.798, 7.13, 9.811], [3.827, 1.713, 19.773], [4.267, 9.831, 10.159], [5.906, 7.376, 8.171], [2.177, 2.719, 19.444], [8.908, 2.844, 19.632], [8.694, 9.767, 14.467], [8.94, 7.024, 23.277], [3.788, 5.502, 17.934], [1.936, 8.279, 21.693], [3.648, 9.408, 20.083], [1.939, 0.304, 21.888], [3.689, 9.691, 22.176], [5.439, 8.279, 21.695], [7.755, 3.032, 16.675], [0.192, 5.875, 23.701], [3.689, 3.068, 23.648], [8.939, 5.552, 21.891], [0.189, 8.314, 23.65], [5.437, 3.028, 21.691], [7.185, 3.067, 23.647], [7.188, 8.317, 23.652], [3.69, 0.628, 23.701], [0.423, 6.655, 16.7], [3.938, 4.228, 19.618], [7.008, 0.281, 16.397], [3.689, 4.44, 22.176], [0.189, 9.689, 22.179], [0.265, 1.763, 19.595], [5.435, 9.492, 18.108], [0.19, 3.066, 23.646], [7.188, 0.627, 23.706], [1.939, 3.029, 21.692], [7.202, 8.994, 19.937], [7.14, 1.399, 19.913], [3.69, 5.877, 23.704], [3.478, 6.945, 19.533], [8.938, 8.279, 21.695], [5.441, 0.303, 21.887], [0.2, 0.486, 17.992], [1.442, 9.077, 17.74], [5.438, 5.554, 21.888], [0.207, 1.03, 16.026], [7.188, 9.69, 22.181], [9.277, 1.551, 12.304], [1.94, 7.024, 23.275], [5.534, 2.73, 19.604], [10.454, 4.292, 20.075], [7.222, 0.091, 18.348], [8.938, 0.303, 21.892], [2.023, 1.542, 17.79], [5.44, 1.774, 23.275], [7.141, 4.892, 16.259], [8.939, 1.775, 23.276], [5.438, 7.024, 23.277], [7.187, 5.878, 23.701], [1.779, 4.448, 18.082], [5.211, 8.147, 19.522], [6.117, 2.493, 17.687], [0.19, 0.627, 23.702], [1.94, 1.776, 23.275], [0.383, 6.999, 19.585], [0.248, 9.53, 20.052], [1.991, 8.315, 19.64], [7.188, 4.44, 22.176], [9.027, 9.558, 18.1], [0.19, 4.44, 22.176], [5.749, 9.242, 14.596], [7.216, 4.038, 20.046], [3.914, 4.41, 16.315], [9.136, 8.201, 19.56], [1.942, 5.554, 21.885], [9.635, 1.003, 14.376], [3.685, 8.318, 23.647], [8.938, 3.029, 21.693], [10.448, 5.445, 18.375], [7.309, 9.343, 15.476], [8.456, 2.457, 14.916], [3.782, 5.064, 12.657], [8.563, 6.602, 18.42], [9.19, 3.963, 17.809], [3.025, 7.222, 16.953], [7.588, 7.708, 16.023], [3.532, 6.356, 10.872], [8.788, 1.559, 17.956], [5.273, 4.453, 14.296], [2.82, 3.109, 11.783], [3.92, 9.717, 16.278], [1.508, 8.573, 15.18], [1.898, 3.073, 15.974], [5.67, 6.567, 18.127], [9.848, 7.612, 14.472], [7.229, 6.426, 17.176]]}, "structure_after_r2SCAN": {"cell_angstrom": [10.5, 10.5, 29.0], "elements": "Si O O O O O O O O O Si Si O Si O O O O O Si O O Si Si Si O O Si O O O O O Si Si Si Si O O O Si O Si O O Si O Si O O O O O O O Si Si O O Si O Si Si O O Si O O O O O Si Hf Hf O Hf Hf O O O Hf O Hf O O O O O O O O O O O Hf Hf O O O O O O O O O O O Hf O O O Hf O Hf Hf O Hf O O Hf O Hf Hf O O Hf O O Hf O O Hf Hf O Hf O O O Hf O Hf O O Hf Al O O O O O O Sr O Sr Sr Sr O Sr O Sr Al", "tags": "01001000000011111010000110011010001111010101011010101011001001100001111011121212221222222221112211222112122112121211121212221112211121211112122111111111111111111", "positions_angstrom": [[1.001, 0.464, 6.292], [0.404, 9.041, 10.0], [0.733, 9.462, 5.665], [10.414, 1.648, 5.95], [2.359, 8.468, 11.399], [9.079, 9.995, 8.629], [3.467, 5.588, 7.504], [7.79, 6.24, 5.304], [2.524, 7.428, 5.679], [0.857, 7.606, 7.617], [3.625, 1.691, 6.756], [9.263, 5.832, 5.887], [6.424, 0.17, 12.404], [3.26, 9.827, 11.358], [8.052, 2.33, 10.152], [4.71, 2.138, 13.176], [7.039, 2.765, 12.365], [1.061, 4.887, 7.854], [0.371, 9.994, 12.409], [0.24, 6.236, 8.247], [2.949, 3.075, 7.242], [9.174, 3.035, 7.984], [0.988, 7.881, 6.014], [8.519, 2.714, 11.661], [2.14, 7.415, 16.232], [4.939, 6.402, 5.356], [7.831, 2.153, 5.926], [0.712, 1.005, 11.751], [7.992, 6.558, 11.384], [4.55, 7.909, 7.436], [5.146, 1.659, 10.552], [6.599, 3.22, 7.984], [0.977, 0.293, 7.898], [2.572, 4.368, 8.116], [5.808, 1.661, 12.142], [0.052, 10.39, 9.17], [8.993, 5.496, 10.639], [7.562, 8.99, 10.456], [10.41, 6.859, 5.294], [5.942, 8.002, 12.248], [3.802, 6.824, 6.471], [1.169, 1.922, 13.026], [9.294, 2.764, 6.36], [7.963, 4.871, 9.544], [5.089, 1.95, 6.088], [6.871, 7.644, 10.985], [2.87, 4.314, 9.671], [7.906, 3.385, 8.961], [2.341, 0.627, 11.2], [3.947, 0.714, 7.989], [4.046, 9.769, 12.76], [9.305, 6.053, 7.511], [0.192, 1.152, 10.181], [6.349, 5.993, 7.466], [10.296, 6.101, 9.832], [5.594, 9.412, 13.05], [7.565, 9.588, 8.96], [6.233, 4.165, 5.529], [0.064, 7.323, 12.189], [6.339, 5.727, 5.859], [6.504, 0.295, 8.734], [4.973, 0.547, 9.3], [0.695, 8.589, 11.547], [2.498, 0.951, 5.844], [7.126, 8.416, 7.941], [6.422, 2.822, 6.397], [9.533, 4.225, 5.634], [9.261, 4.208, 11.649], [5.817, 7.113, 9.802], [4.385, 1.243, 19.168], [4.331, 9.757, 10.105], [5.906, 7.376, 8.171], [2.693, 2.326, 19.11], [9.495, 2.418, 19.368], [8.821, 9.417, 14.296], [9.517, 6.538, 23.014], [4.26, 5.053, 17.646], [2.513, 7.792, 21.429], [4.204, 8.951, 19.804], [2.516, -0.182, 21.624], [4.266, 9.204, 21.913], [6.015, 7.792, 21.431], [8.186, 2.737, 16.473], [0.769, 5.388, 23.437], [4.265, 2.582, 23.384], [9.516, 5.066, 21.627], [0.766, 7.828, 23.386], [6.014, 2.542, 21.428], [7.762, 2.58, 23.383], [7.765, 7.831, 23.389], [4.267, 0.141, 23.438], [0.949, 6.272, 16.53], [4.395, 3.779, 19.486], [7.321, -0.018, 16.343], [4.266, 3.953, 21.913], [0.766, 9.203, 21.915], [0.846, 1.301, 19.276], [6.07, 8.971, 17.952], [0.766, 2.58, 23.382], [7.765, 0.141, 23.442], [2.516, 2.543, 21.428], [7.81, 8.527, 19.726], [7.597, 0.968, 19.607], [4.266, 5.391, 23.44], [3.974, 6.501, 19.223], [9.515, 7.793, 21.431], [6.018, -0.183, 21.623], [0.703, 0.068, 17.647], [2.104, 8.678, 17.43], [6.015, 5.067, 21.624], [0.563, 0.564, 15.695], [7.765, 9.203, 21.917], [9.432, 1.521, 12.222], [2.517, 6.538, 23.011], [6.064, 2.367, 19.336], [11.049, 3.814, 19.802], [7.85, -0.42, 18.195], [9.515, -0.184, 21.628], [2.488, 1.2, 17.364], [6.016, 1.288, 23.011], [7.702, 4.603, 15.965], [9.516, 1.289, 23.013], [6.015, 6.538, 23.013], [7.764, 5.392, 23.437], [2.306, 4.009, 17.81], [5.749, 7.623, 19.301], [6.485, 2.378, 17.409], [0.766, 0.141, 23.438], [2.517, 1.29, 23.011], [0.931, 6.536, 19.356], [0.81, 9.069, 19.786], [2.529, 7.88, 19.36], [7.764, 3.954, 21.913], [9.633, 9.088, 17.818], [0.767, 3.954, 21.912], [5.838, 9.172, 14.593], [7.808, 3.6, 19.782], [4.369, 3.914, 16.067], [9.717, 7.735, 19.314], [2.518, 5.068, 21.621], [9.843, 0.582, 14.164], [4.262, 7.832, 23.383], [9.515, 2.542, 21.429], [10.986, 5.03, 18.102], [7.442, 9.05, 15.344], [8.713, 2.053, 14.742], [4.011, 4.96, 12.576], [9.083, 6.192, 18.147], [9.725, 3.551, 17.556], [3.512, 6.626, 16.586], [7.822, 7.434, 15.889], [3.582, 6.344, 10.926], [9.303, 1.128, 17.724], [5.644, 4.382, 14.107], [3.027, 3.063, 11.691], [4.526, 10.376, 16.888], [1.79, 8.068, 14.846], [2.323, 2.721, 15.478], [6.179, 6.044, 17.954], [10.053, 7.244, 14.533], [7.685, 6.061, 16.975]]}, "run_times": ["melt and quench of 2 cells with the learned potential PET-MAD, 64 runs (161 atoms): 2,512 to 5,317 s each on 4 vCPUs (AMD EPYC, Intel Xeon).", "r²SCAN relaxation, 128 runs (161 atoms): 124 to 1,238 s each on 16 vCPUs (AMD EPYC, Intel Xeon).", "HSE06 single point, 4 runs (161 atoms): 548 to 778 s each on 16 vCPUs (AMD EPYC, Intel Xeon)."]}